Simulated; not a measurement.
{"formula": "BaNiO2", "space_group": "Cmcm", "property": "orbital make-up of the electronic states", "method": {"name": "r²SCAN+U (U = 2.4 eV on Ni), with Löwdin's projections of the states", "program": "our DFT code", "known_error": "In our tests on eleven compounds of Cr to Ni, VASP's U, which acts on other orbitals than our DFT code's, gave the d states 1 to 9 points more of the valence edge, in one made the lowest empty state another band's, and moved the d states' centre up by up to 0.4 eV and the anion's p down by up to 0.6 in the five where those were compared, while another choice of orbitals often changes a share by 10 to 60% of itself."}, "notes": ["Our DFT code projects the states on free atoms' orbitals, made orthogonal by Löwdin's method, and our own script averages over energy, so counts and shares are approximate.", "A shell's centre is the mean energy of the middle 80% of its filled states, over all its element's atoms, and its marks are the means around their 10% and 90% points. Its count includes its share of the bonds, so a formally empty shell has one too.", "What a shell has below the lowest energy that is counted, as in the 2s bands of N, O and F, is left out, so its count can be short.", "Energies are from the valence-band top, and states are counted down to −12 eV, or −17 for Ba 5p. A shell may have gaps between its marks, so its centre is a mean and needn't be a level. Weight in a distant band can pull a mark far out, and the centre too.", "The U lowers the filled states of the shell that it acts on and raises the empty ones, so these figures depend on its size.", "The shares of the highest filled and the lowest empty state are means over any states that are degenerate with them. Those within 0.3 eV can differ, since a flatter band nearby can outweigh that state.", "The rest of the states lies in shells that aren't named, such as most elements' outer s, or in no orbital, as between the atoms. Most metals' empty p shells aren't projected on, so their neighbours' counts and shares take in part of that weight.", "The empty d shell of Ba is projected on for the shares, and not for the counts.", "The d shell of Ba is wide enough to take in part of the neighbours' states, so its weight in the filled states can be too high.", "These states are calculated without spin–orbit coupling, which would split Ba 5p.", "The remaining notes are on the crystal's structure and ground state.", "In a compound of low-spin Fe, Co or Ni without moments, the gap in r²SCAN+U can be too wide as well as too narrow."], "values": {"filled_shells": {"Ba 5p": {"electrons_per_atom": 5.9, "centre_eV": -12.19, "lower_mark_eV": -12.6, "upper_mark_eV": -11.2}, "Ni 3d": {"electrons_per_atom": 8.4, "centre_eV": -2.46, "lower_mark_eV": -5.0, "upper_mark_eV": -0.8}, "O 2p": {"electrons_per_atom": 5.1, "centre_eV": -3.46, "lower_mark_eV": -5.3, "upper_mark_eV": -1.2}}, "shares_within_0.3_eV_of_the_valence_band_top_percent": {"Ni 3d": 80, "O 2p": 13, "Ba 5d": 3, "the rest": 3}, "shares_within_0.3_eV_of_the_conduction_band_bottom_percent": {"Ni 3d": 55, "O 2p": 29, "Ba 5d": 11, "the rest": 6}, "shares_of_the_highest_filled_state_percent": {"Ni 3d": 80, "O 2p": 16, "the rest": 4}, "shares_of_the_lowest_empty_state_percent": {"Ni 3d": 58, "O 2p": 26, "Ba 5d": 15}}, "structure": {"cell": {"a": 5.73, "b": 9.231, "c": 4.749}, "sites": [["Ba", "4c", 0, 0.3456, 0.25], ["Ni", "4a", 0, 0, 0], ["O", "8g", 0.2196, 0.0804, 0.25]], "relaxed_in": "r²SCAN+U (U = 2.4 eV on Ni)", "starting_structure": "a calculated one from the Materials Project"}, "ground_state": {"method": "r²SCAN+U", "program": "our DFT code", "energy_above_hull_meV_per_atom": 22, "magnetic_order": "none"}, "notes_on_the_results": {"notes": ["The highest energy at which Ba 5p holds most of the states is −11.57 eV, and the next band begins 5.05 eV above that."]}, "run_times": {"this_property": ["Our DFT code, r²SCAN+U single point with density of states, 2 runs (8 atoms, 150 k-points, 12×12×12 k-mesh for the density of states): 10 to 11 s each on 16 vCPUs (AMD EPYC).", "Of these, the runs added for the analysis of the shells used 2.7 vCPU-minutes.", "Of these, the runs added for the analysis of the band edges used 2.9 vCPU-minutes."]}}